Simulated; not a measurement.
{"formula": "K2Ca(CO3)2", "space_group": "R-3m", "property": "relaxed structure and ground state", "method": {"name": "PBE", "program": "dft", "in_general": "The crystal is relaxed with density functional theory in a plane-wave PAW code, using PBE, a GGA functional, with spin. DFT starts from a learned potential's guess (PET-MAD or PET-OMat) where that lies near the starting structure, and from the starting structure too where the guess goes far. A few collinear magnetic orders are tried wherever a moment survives, and the relaxation keeps the starting symmetry unless such an order lowers it. All this is at 0 K, for perfectly ordered crystals, without zero-point energy, spin–orbit coupling, a Hubbard U or long-range dispersion forces."}, "values": {"volume_Å3_per_atom": 14.42, "density_g_per_cm3": 2.49, "formation_energy_eV_per_atom": -2.019, "band_gap_eV": 4.35, "least_direct_gap_eV": 4.35, "magnetic_order": "none"}, "structure": {"cell": {"a": 5.433, "c": 18.624}, "sites": [["K", "6c", 0, 0, 0.2102], ["Ca", "3a", 0, 0, 0], ["C", "6c", 0, 0, 0.4107], ["O", "18h", 0.1379, 0.8621, 0.5887]], "relaxed_in": "PBE", "starting_structure": "a measured one from the Crystallography Open Database", "before_relaxation": {"space_group": "R-3m", "cell": {"a": 5.382, "c": 18.156}, "sites": [["K", "6c", 0, 0, 0.2093], ["Ca", "3a", 0, 0, 0], ["C", "6c", 0, 0, 0.4117], ["O", "18h", 0.1378, 0.8622, 0.5875]]}}, "measured": ["Measured at an unlisted temperature: a = 5.382 Å and c = 18.156 Å (Effenberger and Langhof, Acta Crystallographica C, 1984; COD 9016684). The relaxed volume is 4.5% larger. In the measured cell, the relaxed fractional coordinates put every atom within 0.03 Å of its measured place."], "notes_on_the_results": {"notes": ["Relaxed K₂Ca(CO₃)₂: space group R-3m, 11 atoms in the primitive cell, 14.42 Å³ per atom, 2.49 g/cm³", "Neighbours: K has 9 O (6 at 2.86 and 3 at 3.07 Å). Ca has 6 O at 2.34 Å [CaO₆ octahedron, angles 86 to 94°]. C has 3 O at 1.30 Å. O has 1 C at 1.30 Å, 1 Ca at 2.34 Å and 3 K (2 at 2.86 and 1 at 3.07 Å). The shortest K–C distance is 3.25 Å, K–K 3.53 Å and K–Ca 3.89 Å.", "Formation energy: −2.019 eV per atom, from bcc K (space group Im-3m), fcc Ca (space group Fm-3m), graphite (space group P6_3/mmc) and O₂ molecules.", "Magnetism: no moments survive from a start with parallel spins.", "Band gap (PBE): 4.35 eV, direct, at Γ."]}, "run_times": {"this_calculation": ["PBE single point, 2 runs (11 atoms): 4 s (108 k-points, spin-polarised) and 4 s (245 k-points) on 4 vCPUs (AMD EPYC).", "PBE relaxation (11 atoms, 108 k-points, 7 steps): 5 s on 4 vCPUs (AMD EPYC).", "PBE single point with band energies, 2 runs (11 atoms, 108 k-points): 3 s (bands at 13 k-points) and 5 s (bands at 60 k-points) on 4 vCPUs (AMD EPYC).", "Together these used 84 vCPU-seconds."]}}